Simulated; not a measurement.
{"formula": "Li2Tl2MgF6", "space_group": "R-3m", "property": "band gap", "method": {"name": "HSE06, without phonons or spin–orbit coupling, but for the values that name the coupling", "program": "dft", "known_error": "In our tests on ten halides of Tl or Pb, HSE06 without spin–orbit coupling missed the measured gap by 0.3 eV on average, either way."}, "notes": ["The change that spin–orbit coupling makes to the gap is from HSE06 made self-consistent with it.", "In our tests on five halides of Tl or Pb, HSE06's gap with the coupling was 0.4 to 1.0 eV narrower than the measured one.", "Coordinates of k are in the reciprocal axes of the conventional cell."], "structure": {"cell": {"a": 5.837, "c": 16}, "sites": [["Li", "6c", 0, 0, 0.4065], ["Tl", "6c", 0, 0, 0.2153], ["Mg", "3a", 0, 0, 0], ["F", "18h", 0.1575, 0.8425, 0.0758]], "relaxed_in": "r²SCAN", "starting_structure": "a calculated one from the Alexandria database"}, "values": {"band_gap_eV": 5.59, "gap_type": "direct", "valence_top_at": "zone-boundary point k = (0, 0.5, 1)", "conduction_bottom_at": "zone-boundary point k = (0, 0.5, 1)", "least_direct_gap_eV": 5.59, "band_gap_with_spin_orbit_eV": 5.38, "least_direct_gap_with_spin_orbit_eV": 5.38}, "ground_state": {"method": "r²SCAN", "program": "dft", "energy_above_hull_meV_per_atom": 71, "band_gap_eV": 4.85, "band_gap_with_spin_orbit_eV": 4.62, "magnetic_order": "none"}, "notes_on_the_results": {"notes": ["The valence bands are as high at a point near k = (0.2, 0.2, 1.5), to within 0.01 eV."]}, "run_times": {"this_property": ["HSE06 single point with band energies, 3 runs (11 atoms): from 7 s (50 k-points, bands at 1 k-point) to 16 s (3×3×3 k-mesh, bands at 3 k-points) on 16 vCPUs, summing to 35 s.", "HSE06+SOC single point with band energies (11 atoms, 3×3×3 k-mesh, bands at 3 k-points): 41 s on 16 vCPUs (AMD EPYC).", "Together these used 20 vCPU-minutes."]}}